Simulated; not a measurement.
{"formula": "Y3ZrO6", "space_group": "R-3", "property": "electronic permittivity and Born charges", "method": {"name": "HSE06 perturbation theory, with the ions held, on the structure from r²SCAN", "program": "dft", "known_error": "In our tests of HSE06 on 19 crystals without moments, the electronic permittivity was typically 2% from the measured one, and at worst 35% too low."}, "notes": ["Those differ slightly, which adds to the error of any difference between the runs, and can by itself fail a check.", "The indices and the reflectance, at normal incidence, hold well below the gap and above the vibrations, and the polarisability is by Clausius and Mossotti's relation. A single permittivity is a mean over directions, and the single index and the reflectance follow from the mean electronic permittivity. The principal indices are listed lowest first, and the birefringence is their spread.", "Tensors have x along a and y in the plane of a and b, and a Born tensor is that of the atom at its site's listed position, with a row for each direction of the field. An element's sites are numbered in the structure's order."], "caution": "Some of these results are doubtful; see the notes after them.", "structure": {"cell": {"a": 9.476, "c": 11.17}, "sites": [["Y", "18f", 0.0368, 0.256, 0.2166], ["Zr", "3a", 0, 0, 0], ["Zr", "3b", 0, 0, 0.5], ["O", "18f", 0.0289, 0.2278, 0.4151], ["O", "18f", 0.032, 0.1871, 0.8849]], "relaxed_in": "r²SCAN", "starting_structure": "a calculated one from the Alexandria database"}, "values": {"electronic_permittivity": 6.07, "refractive_index": 2.46, "principal_refractive_indices": [2.121, 2.121, 3.033], "birefringence": 0.912, "reflectance_below_the_gap": 0.178, "electronic_polarisability_Å3_per_formula_unit": 21.7, "electronic_permittivity_tensor": [[4.5, 0, 0], [0, 4.5, 0], [0, 0, 9.2]], "born_charges_e": [{"site": "Y", "mean": 3.99, "tensor": [[3.58, -0.05, 0.22], [-0.02, 3.61, -0.25], [0.97, -2.79, 4.79]]}, {"site": "Zr1", "mean": 5.76, "tensor": [[4.42, 0.06, 0], [-0.06, 4.42, 0], [0, 0, 8.44]]}, {"site": "Zr2", "mean": 0.26, "tensor": [[3.43, 0.22, 0], [-0.22, 3.43, 0], [0, 0, -6.07]]}, {"site": "O1", "mean": -1.99, "tensor": [[-2.08, 0.06, 0.29], [0.13, -2.51, 0.09], [-0.06, 2.2, -1.37]]}, {"site": "O2", "mean": -3.01, "tensor": [[-2.27, 0.31, -0.1], [0.31, -2.95, 0.34], [0.26, -0.38, -3.82]]}]}, "ground_state": {"method": "r²SCAN", "program": "dft", "energy_above_hull_meV_per_atom": 88, "magnetic_order": "none"}, "notes_on_the_results": {"notes": ["The field's k-mesh was a little too coarse. So HSE06's response is corrected by two thirds of the change that r²SCAN shows from that mesh to a converged one, since HSE06's electronic permittivity changed by about that share in our tests. Uncorrected, the mean electronic permittivity is 5.98.", "Where the gap without exact exchange is narrow or closed, as it is here, HSE06's electronic permittivity can be far off.", "The structure's stability wasn't tested in HSE06. In r²SCAN a vibration at Γ is imaginary, at 175i cm⁻¹.", "The remaining notes are on the crystal's structure and ground state.", "In r²SCAN, a gap as narrow as this crystal's is often half the real one, or less."]}, "run_times": {"this_property": ["HSE06 single point (20 atoms, 32 k-points): 24 s on 16 vCPUs (AMD EPYC).", "HSE06 DFPT permittivity and Born charges with their ground state (20 atoms, 32 k-points): 9.7 min on 32 vCPUs (AMD EPYC).", "r²SCAN DFPT permittivity and Born charges with their ground state (20 atoms, 32 k-points): 83 s on 16 vCPUs (AMD EPYC).", "r²SCAN DFPT permittivity and Born charges with their ground state (20 atoms, 128 k-points, further k-points of its own for the field's response): 34 s on 16 vCPUs (AMD EPYC).", "Together these used 5.8 vCPU-hours."]}}